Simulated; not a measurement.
{"formula": "Ga2SiSe", "space_group": "I-42d", "property": "point defect", "of": {"defect": "Si vacancy"}, "method": {"name": "r²SCAN supercell at one k-point, searched from several starting structures in PBEsol, corrected for its size, and set against HSE06's band edges", "program": "VASP 6.6.1, with our DFT code for the band edges and the permittivity, and pydefect 0.10.1 for the correction", "known_error": "Seven anion vacancies' levels were 0.6 eV from measured ones on average; formation energies were 0.5 eV off for Schottky and Frenkel pairs, nearly all in halides, and a like calculation of neutral oxygen vacancies was 0.8 eV off."}, "notes": ["Charges from +4 to −2 were calculated, in a supercell of 48 atoms whose images lie 10.7 Å apart. There, at one mean-value k-point, away from Γ, VASP relaxed 19 defect structures with PBEsol, and then, with r²SCAN, the best at each charge that the defect held. A relaxation stops, often at its first step in the second functional, once it is predicted to gain under 4 meV more in the first or 8 meV in the second, and that gain is counted. One that runs out of steps may have up to 50 meV left. The size correction (after Kumagai and Oba) uses a static permittivity of 14.1 to 14.6 by axis.", "The remaining notes are on the crystal's structure and ground state.", "The gap in r²SCAN is typically 20 to 30% too narrow, by our tests."], "caution": "Some of these results are doubtful; see the notes after them.", "values": {"host_band_gap_eV": 1.75, "stable_charges": [2, 1, 0, -1, -2], "further_charges_may_be_stable": true, "transition_levels": [{"charges": "+2/+1", "above_valence_band_eV": 0.4, "below_conduction_band_eV": 1.36}, {"charges": "+1/0", "above_valence_band_eV": 0.43, "below_conduction_band_eV": 1.32}, {"charges": "0/-1", "above_valence_band_eV": 0.44, "below_conduction_band_eV": 1.32}, {"charges": "-1/-2", "above_valence_band_eV": 0.73, "below_conduction_band_eV": 1.03}], "formation_energy_with_fermi_level_at_valence_band_top_eV": {"+2": 1.52, "+1": 1.92, "0": 2.35, "-1": 2.79, "-2": 3.52}, "formation_energy_with_fermi_level_in_mid_gap_eV": 1.77, "growth_for_these_energies": {"favours_the_defect": "most", "chemical_potentials_from_elements_at_0_K_eV": {"Si": 0.0}, "in_equilibrium_with": ["the phases into which the crystal would decompose, in its place", "elemental Si"]}, "unpaired_electrons": {"+2": 0, "+1": 1, "0": 0, "-1": 1, "-2": 0}, "capture_of_a_carrier": {"charge_before": -1, "captures": "electron", "zero_phonon_line_eV": 1.03, "relaxation_energy_eV": 0.21, "mean_phonon_energy_meV": 22, "huang_rhys_factor": 9.6, "classical_barrier_to_nonradiative_capture_eV": 0.77, "emission_peak_if_radiative_eV": 0.81, "emission_width_at_300_K_eV": 0.26}}, "structure": {"cell": {"a": 5.679, "c": 11.481}, "sites": [["Ga", "8d", 0.2233, 0.25, 0.125], ["Si", "4a", 0, 0, 0], ["Se", "4b", 0, 0, 0.5]], "relaxed_in": "r²SCAN", "starting_structure": "a calculated one from the Alexandria database"}, "ground_state": {"method": "r²SCAN", "program": "our DFT code", "energy_above_hull_meV_per_atom": 37, "magnetic_order": "none"}, "notes_on_the_results": {"notes": ["Aligned by the mean electrostatic potential, HSE06's valence-band top lies 0.19 eV below r²SCAN's, and its conduction-band bottom 0.19 eV above r²SCAN's, whose gap is 1.38 eV with the supercell's settings. Unless it is said below, a deep level stays put while those edges move, so its depth changes by that edge's shift.", "At a charge of +2, its 4 nearest Ga (at first 2.38 Å away) move by up to 0.6 Å outwards and 0.4 Å inwards. At a charge of +1, with one unpaired electron and 41% of the atoms' spin on one Ga and one Si, one Ga atom nearby moves 1.0 Å towards the site, and then has 1 Si at 2.44 Å, 1 Ga at 2.68 Å and 1 Se at 2.78 Å, while one other Ga atom moves 0.6 Å away from the site. At a charge of 0, its 4 nearest Ga (at first 2.38 Å away) move by 0.1 to 0.4 Å inwards. At a charge of −1, with one unpaired electron and 50% of the atoms' spin on three Ga and one Si, one Ga atom nearby moves 1.7 Å towards the site, and then has 3 Ga at 2.47 to 2.75 Å and 1 Si at 2.61 Å. At a charge of −2, one Ga atom nearby moves 1.8 Å towards the site, and then has 3 Ga at 2.45 to 2.59 Å and 1 Si at 2.62 Å.", "These energies put the crystal 37 meV per atom above its competing phases of other formulas, so it is taken as level with them, which narrows the chemical potentials' range or fixes them.", "At a charge of −1 the defect can capture an electron from the conduction-band bottom, which frees 1.03 eV. The atoms then move, by 2.6 amu^½ Å in mass-weighted distance, and give 0.21 eV to phonons, so the emission peaks at 0.81 eV. Of that relaxation, 0.05 eV is the correction for the cell's size, mostly for the ions' polarisation beyond it. The motion and its forces are only those within the cell. By the forces that set off that motion, the phonons' mean energy is 22 meV, and so the Huang–Rhys factor is 9.6. That makes the band 0.16 eV wide at half its height in the cold, and 0.26 eV at 300 K. The two states' parabolas cross 0.77 eV up, which is the classical barrier to capture without light. Any error in HSE06's gap passes into these energies. Stiff modes rule the phonons' mean energy, so the Huang–Rhys factor is a lower bound. In our tests in GaN, this method's emission peaks were 0.15 to 0.9 eV too low.", "With the Fermi level at the valence-band top, Se on Si's site and a distant vacancy of Se together cost 1.1 eV less, so there this vacancy may turn into such a pair.", "The charges +1 and 0 are stable by 0.02 eV at most, which is within this method's error, so they may not all be stable. Only the nearest neighbours are listed, so longer bonds may be left out."]}, "run_times": {"this_property": ["Our DFT code, r²SCAN single point (8 atoms, 75 k-points): 6 s on 4 vCPUs (AMD EPYC).", "Our DFT code, HSE06 single point with band energies (8 atoms, 75 k-points, bands at 2 k-points): 37 s on 16 vCPUs (AMD EPYC).", "Our DFT code, r²SCAN single point with band energies (8 atoms, 5×5×5 k-mesh, bands at 4 k-points): 9 s on 4 vCPUs (AMD EPYC).", "Our DFT code, r²SCAN DFPT Γ-point phonons, permittivity and Born charges with their ground state (8 atoms, 147 k-points, further k-points of its own for the field's response): 42 s on 16 vCPUs (AMD EPYC).", "pydefect, finite-size charge corrections, 21 runs: 2 to 3 s each on 4 vCPUs, summing to 46 s.", "Its runs, timed or not, include those on the perfect crystal, and any on an element, but not those behind its hull of competing phases."]}}